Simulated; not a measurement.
{"formula": "Sr2GaIrO6", "space_group": "P2_1/c", "property": "magnetic ground state among collinear orders", "method": {"name": "r²SCAN", "program": "The DFT code, and the DFT code for spin–orbit coupling, in r²SCAN's locally collinear form", "known_error": "On insulators without a U in our tests, it told rightly whether a magnet has a net moment or is an antiferromagnet in 124 of 135, missed measured ordered moments by 0.4 μB on average, and gave an order to 9 of 22 that really have none. Its competing phases and elements may have used any of our builds. Put on one zero, their energies agreed within 0.13 meV per atom in nine of ten, but about one magnetic run in fifty ended in another state."}, "notes": ["The moments are spins alone, and a site's is that within a sphere whose radius is about 0.4 of its atom's shortest bond. That holds only a third to three quarters of a 4d or 5d ion's spin.", "A label such as O1 counts that element's sites, in the structure's order.", "The values with spin–orbit coupling rest on a further run, with no atom moved and the spins started along c. All the others leave it out.", "The crystal's structure is within 0.1 Å of space group C2/m.", "The ground state's two gaps alone don't show whether spin–orbit coupling has inverted the bands.", "The magnetic orders were compared without spin–orbit coupling, which is strong on Ir, and can change which is lowest."], "caution": "Some of these results are doubtful; see the notes after them.", "structure": {"cell": {"a": 5.562, "b": 5.5, "c": 9.588, "beta": 125.4}, "sites": [["Sr", "4e", 0.2511, -0.0002, 0.7498], ["Ga", "2a", 0, 0, 0], ["Ir", "2d", 0.5, 0, 0.5], ["O", "4e", 0.1963, 0.002, 0.2475], ["O", "4e", 0.2799, 0.7455, 0.0241], ["O", "4e", 0.278, 0.247, 0.0297]], "relaxed_in": "r²SCAN", "starting_structure": "a calculated one from the Alexandria database"}, "values": {"magnetic_order": "antiferromagnetic", "kind_of_order_is_decided_in_this_method": true, "net_moment_μB_per_formula_unit": 0.0, "site_moments_μB": {"Ir": [0.8, -0.8, 0.73, -0.73], "O1": [0.09, -0.09, 0.05, -0.05], "O3": [0.07, -0.07, 0.04, -0.04], "O2": [0.18, -0.18]}, "with_spin_orbit": {"sizes_of_spin_moments_μB": {"Ir": 0.65, "O": {"from": 0.04, "to": 0.15}}}, "without_it_on_the_same_k_points": {"sizes_of_spin_moments_μB": {"Ir": 0.77, "O": {"from": 0.04, "to": 0.18}}}, "list_of_orders": [{"order": "the ground state's order (spins opposed in all of the Ir–Ir pairs at 5.50 Å, half at 5.52 Å and all at 5.56 Å)", "energy_meV_per_magnetic_atom": -3.1}, {"order": "spins opposed in all of the Ir–Ir pairs at 5.50 Å, half at 5.52 Å and none at 5.56 Å", "energy_meV_per_magnetic_atom": -0.4}, {"order": "parallel spins", "energy_meV_per_magnetic_atom": 0}, {"order": "spins opposed in none of the Ir–Ir pairs at 5.50 Å, half at 5.52 Å and all at 5.56 Å", "energy_meV_per_magnetic_atom": 4.2}]}, "ground_state": {"method": "r²SCAN", "program": "The DFT code, and the DFT code for spin–orbit coupling, in r²SCAN's locally collinear form", "energy_above_hull_meV_per_atom": 16}, "notes_on_the_results": {"notes": ["By their coarse meshes of k-points, the list's energies can be several meV off.", "Spins are opposed in all of the Ir–Ir pairs at 5.50 Å and in half at 5.53 Å. The spins form alternating (1 1 −1) layers, 3.9 Å apart.", "This is the lowest state found from nine collinear starts. The list's distances and energies, per Ir, are from rougher runs with fewer k-points, on the structure relaxed from parallel spins. With the two compared states relaxed and with the full k-points, this state lies 13.6 meV per Ir below parallel spins. The list leaves out further states, from +10.6 up.", "In its magnetic order, a distortion strains the crystal by up to 0.2% and shifts atoms by up to 0.04 Å, which is averaged out in the structure that is given.", "Without a U, the gap in r²SCAN of a compound with moments on an open d shell can be several times too narrow.", "By the formula's charges, its Ir has four 5d electrons, and in an octahedron spin–orbit coupling usually leaves such an ion with no moment (J = 0). So the real crystal may well have no moments on Ir, and no order of them. In our tests K₂OsBr₆ and Ba₂YIrO₆ kept their moments even with the coupling, though both are really non-magnetic (Warzanowski et al., doi:10.1103/PhysRevB.108.125120, 2023; and Hammerath et al., arXiv:1707.06027, 2017).", "The two runs' gaps are 0.32 eV with the coupling and 0.16 eV without it. The gap with the coupling is given as it stands, so its difference from the ground state's own gap includes the change of PAW data. With the coupling, single spins ended up to 70° from their starting order and axis, so its changes include that.", "With spin–orbit coupling, Ir's spin density can point many ways within each atom, and r²SCAN has no unique form for that. The run with it takes the locally collinear form, which follows the spin's direction at each point. The gap and Ir's spin can depend strongly on that choice, and on the code. The projected form, which is the DFT code's default and takes only the spin along one axis, tends to give narrower gaps, and the multicollinear form wider ones. None is known to be the most accurate.", "The integral of the spin density's size, whatever its direction, is 1.66 μB per formula unit with the coupling and 1.92 without it."]}}